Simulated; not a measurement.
{"material": "Al₀.₈₇₅Ga₀.₁₂₅As/Ge on Ge(110)", "family": "junctions between semiconductors of different families", "design": {"substrate": "Ge", "face": "110", "first": "Al0.875Ga0.125As", "second": "Ge"}, "junction": "Al₀.₈₇₅Ga₀.₁₂₅As/Ge on Ge(110)", "substrate": "Ge", "face": "110", "method": "VASP. Each layer is strained to the substrate's lattice and relaxed in r²SCAN+rVV10. Its band edges are HSE06's, plus the shift that spin–orbit coupling gives the valence edge in r²SCAN. A superlattice of the two, relaxed in r²SCAN, lines them up. An alloy's conduction edge is the centre of its lowest unfolded valley. Its valence edge comes from the centre of its cell's three top levels, split again by the standard three-band formula, with its parents' calculated splitting under this strain and the cell's own strength of spin–orbit coupling.", "check_against_measurements": {"summary": "Against 14 measured junctions between families, the barrier for holes missed by 0.38 eV on average and by up to 0.75. Ten have germanium or its tin alloy as one side, six of them from one laboratory, and all ten steps came out too large in size. Only two join a III–V to a II–VI, and both came out about 0.2 eV too small. The other two, with silicon and copper chloride, came out 0.6 eV too small, and silicon-rich layers were left out of these rules after that was seen. Ten were measured on (001), where the offset depends on the interface's make-up, and all were calculated on (110). Barriers for electrons missed by 0.34 on average, their changes were no better than predicting none, and the gaps weren't scored.", "properties": {"barrier for holes": {"bar": "missed, with values 0.38 eV off on average against a bar of 0.34, though its error in a change is 0.17 where predicting no change has 0.49", "least_change_taken_as_resolved": "0.65 eV"}}, "failed": {"barrier for electrons": "an error in a change of 0.34 eV, against a bar of 0.17 and 0.33 for predicting no change"}}, "limits": "The atoms are at rest and the interfaces abrupt. Each layer is taken as coherent and uniform, whether or not it could be grown so. This method's gaps are mostly too small, by up to about 0.3 eV in cubic III–V compounds, 0.5 in cubic II–VI ones and 0.9 in ZnO, so it can close a narrow gap that is really open. Real interfaces between families mix and dope each other, which is left out. Against the centre of the top levels in cells of 256 atoms, in r²SCAN without spin–orbit coupling, an alloy's valence edge was mostly within 0.04 eV, but up to 0.12 too low in alloys of very unlike anions, whose highest, partly localised level lay up to 0.18 above it. The small cell also mixes the valleys, so the conduction edge can lie 0.3 eV above the cell's lowest level, and is then uncertain by about 0.1.", "definition": "A barrier is the step in energy that a carrier meets in passing from the first layer into the second, as the mean of the superlattice's two interfaces. For electrons it is the second layer's conduction edge less the first's, and for holes the first layer's valence edge less the second's.", "barriers_eV": {"HSE06": {"electrons": -0.075, "holes": -1.165}, "HSE06 with spin–orbit coupling": {"electrons": -0.075, "holes": -1.167}}, "alignment_as_calculated": "of type I, with both carriers in the second layer, though its smaller barrier is near enough to zero for the method's error to change the type", "first_layer": {"material": "Al0.875Ga0.125As", "cell": "one special quasirandom structure of 32 atoms", "unstrained_a_by_Vegards_law_A": 5.664, "mean_strain_in_plane_percent": -0.25, "strain_along_growth_axis_percent": 0.17, "mean_tensile_stress_in_plane_GPa": -0.4, "mean_bond_lengths_A": {"Al–As": 2.45, "Ga–As": 2.452}, "band_gap_eV": {"HSE06": 2.052, "HSE06 with spin–orbit coupling": 1.959}, "HSE06_valleys_above_conduction_edge_eV": {"X": [0.02, 0.01, 0.0], "Δ": [0.14, 0.14, 0.12], "Γ": [0.64], "L": [0.7, 0.7, 0.66, 0.67]}, "splitting_of_top_two_valence_bands_from_its_parents_under_this_strain_eV": 0.021, "small_cells_own_highest_level_above_the_valence_edge_eV": -0.002, "structure_before_relaxing": {"cell_A": [[7.99, 0.0, 0.0], [0.0, 11.3, 0.0], [0.0, 0.0, 8.022]], "symbols": ["Al", "As", "Al", "As", "Al", "As", "Al", "As", "Al", "As", "Al", "As", "Al", "As", "Al", "As", "Al", "As", "Al", "As", "Ga", "As", "Al", "As", "Al", "As", "Al", "As", "Al", "As", "Ga", "As"], "positions_A": [[0.0, 0.0, 1.003], [0.0, 1.412, 3.008], [1.998, 2.825, 3.008], [1.998, 4.238, 1.003], [0.0, 0.0, 5.014], [0.0, 1.412, 7.019], [1.998, 2.825, 7.019], [1.998, 4.238, 5.014], [0.0, 5.65, 1.003], [0.0, 7.062, 3.008], [1.998, 8.475, 3.008], [1.998, 9.888, 1.003], [0.0, 5.65, 5.014], [0.0, 7.062, 7.019], [1.998, 8.475, 7.019], [1.998, 9.888, 5.014], [3.995, 0.0, 1.003], [3.995, 1.412, 3.008], [5.993, 2.825, 3.008], [5.993, 4.238, 1.003], [3.995, 0.0, 5.014], [3.995, 1.412, 7.019], [5.993, 2.825, 7.019], [5.993, 4.238, 5.014], [3.995, 5.65, 1.003], [3.995, 7.062, 3.008], [5.993, 8.475, 3.008], [5.993, 9.888, 1.003], [3.995, 5.65, 5.014], [3.995, 7.062, 7.019], [5.993, 8.475, 7.019], [5.993, 9.888, 5.014]]}, "structure_after_relaxing": {"cell_A": [[7.99, 0.0, 0.0], [0.0, 11.3, 0.0], [0.0, 0.0, 8.024]], "symbols": ["Al", "As", "Al", "As", "Al", "As", "Al", "As", "Al", "As", "Al", "As", "Al", "As", "Al", "As", "Al", "As", "Al", "As", "Ga", "As", "Al", "As", "Al", "As", "Al", "As", "Al", "As", "Ga", "As"], "positions_A": [[0.001, 0.001, 1.002], [-0.001, 1.41, 3.009], [1.997, 2.826, 3.011], [1.998, 4.236, 1.002], [0.001, 0.004, 5.017], [0.0, 1.412, 7.022], [1.997, 2.826, 7.019], [1.998, 4.238, 5.016], [-0.002, 5.652, 1.004], [0.0, 7.062, 3.01], [1.999, 8.477, 3.008], [1.997, 9.886, 1.003], [-0.002, 5.652, 5.014], [0.003, 7.061, 7.02], [1.999, 8.48, 7.022], [1.995, 9.885, 5.015], [3.994, -0.002, 1.001], [3.996, 1.411, 3.007], [5.993, 2.826, 3.011], [5.992, 4.235, 1.003], [3.995, -0.0, 5.016], [3.995, 1.413, 7.023], [5.993, 2.826, 7.019], [5.993, 4.236, 5.015], [3.997, 5.652, 1.004], [3.994, 7.061, 3.009], [5.991, 8.474, 3.008], [5.993, 9.887, 1.005], [3.997, 5.652, 5.014], [3.992, 7.059, 7.021], [5.991, 8.477, 7.021], [5.996, 9.886, 5.012]]}}, "second_layer": {"material": "Ge", "cell": "four atoms", "unstrained_a_by_Vegards_law_A": 5.65, "mean_strain_in_plane_percent": 0.0, "strain_along_growth_axis_percent": -0.0, "mean_tensile_stress_in_plane_GPa": -0.1, "mean_bond_lengths_A": {"Ge–Ge": 2.447}, "band_gap_eV": {"HSE06": 0.812, "HSE06 with spin–orbit coupling": 0.716}, "HSE06_valleys_above_conduction_edge_eV": {"L": [-0.0, -0.0, 0.0, 0.0], "Γ": [0.09], "Δ": [0.24, 0.24, 0.24], "X": [0.44, 0.44, 0.44]}, "r2SCAN_splitting_of_top_two_valence_bands_eV": 0.0, "structure_before_relaxing": {"cell_A": [[3.995, 0.0, 0.0], [0.0, 5.65, 0.0], [0.0, 0.0, 3.995]], "symbols": ["Ge", "Ge", "Ge", "Ge"], "positions_A": [[0.0, 0.0, 0.999], [0.0, 1.412, 2.996], [1.998, 2.825, 2.996], [1.998, 4.238, 0.999]]}, "structure_after_relaxing": {"cell_A": [[3.995, 0.0, 0.0], [0.0, 5.65, 0.0], [0.0, 0.0, 3.995]], "symbols": ["Ge", "Ge", "Ge", "Ge"], "positions_A": [[0.0, 0.0, 0.999], [0.0, 1.412, 2.996], [1.998, 2.825, 2.996], [1.998, 4.238, 0.999]]}}, "superlattice_before_relaxing": {"cell_A": [[7.99, 0.0, 0.0], [0.0, 11.3, 0.0], [0.0, 0.0, 32.029]], "symbols": ["Al", "As", "Al", "As", "Al", "As", "Al", "As", "Al", "As", "Al", "As", "Al", "As", "Al", "As", "Al", "As", "Al", "As", "Ga", "As", "Al", "As", "Al", "As", "Al", "As", "Al", "As", "Ga", "As", "Al", "As", "Al", "As", "Al", "As", "Al", "As", "Al", "As", "Al", "As", "Al", "As", "Al", "As", "Al", "As", "Al", "As", "Ga", "As", "Al", "As", "Al", "As", "Al", "As", "Al", "As", "Ga", "As", "Ge", "Ge", "Ge", "Ge", "Ge", "Ge", "Ge", "Ge", "Ge", "Ge", "Ge", "Ge", "Ge", "Ge", "Ge", "Ge", "Ge", "Ge", "Ge", "Ge", "Ge", "Ge", "Ge", "Ge", "Ge", "Ge", "Ge", "Ge", "Ge", "Ge", "Ge", "Ge", "Ge", "Ge", "Ge", "Ge", "Ge", "Ge", "Ge", "Ge", "Ge", "Ge", "Ge", "Ge", "Ge", "Ge", "Ge", "Ge", "Ge", "Ge", "Ge", "Ge", "Ge", "Ge", "Ge", "Ge", "Ge", "Ge", "Ge", "Ge", "Ge", "Ge", "Ge", "Ge"], "positions_A": [[0.001, 0.001, 1.002], [7.989, 1.41, 3.009], [1.997, 2.826, 3.011], [1.998, 4.236, 1.002], [0.001, 0.004, 5.017], [0.0, 1.412, 7.022], [1.997, 2.826, 7.019], [1.998, 4.238, 5.016], [7.989, 5.652, 1.004], [0.0, 7.062, 3.01], [1.999, 8.477, 3.008], [1.997, 9.886, 1.003], [7.989, 5.652, 5.014], [0.003, 7.061, 7.02], [1.999, 8.48, 7.022], [1.995, 9.885, 5.015], [3.994, 11.298, 1.001], [3.996, 1.411, 3.007], [5.993, 2.826, 3.011], [5.992, 4.235, 1.003], [3.995, 11.3, 5.016], [3.995, 1.413, 7.023], [5.993, 2.826, 7.019], [5.993, 4.236, 5.015], [3.997, 5.652, 1.004], [3.994, 7.061, 3.009], [5.991, 8.474, 3.008], [5.993, 9.887, 1.005], [3.997, 5.652, 5.014], [3.992, 7.059, 7.021], [5.991, 8.477, 7.021], [5.996, 9.886, 5.012], [0.001, 0.001, 9.026], [7.989, 1.41, 11.033], [1.997, 2.826, 11.035], [1.998, 4.236, 9.026], [0.001, 0.004, 13.041], [0.0, 1.412, 15.046], [1.997, 2.826, 15.043], [1.998, 4.238, 13.04], [7.989, 5.652, 9.028], [0.0, 7.062, 11.034], [1.999, 8.477, 11.032], [1.997, 9.886, 9.027], [7.989, 5.652, 13.038], [0.003, 7.061, 15.044], [1.999, 8.48, 15.046], [1.995, 9.885, 13.039], [3.994, 11.298, 9.025], [3.996, 1.411, 11.031], [5.993, 2.826, 11.035], [5.992, 4.235, 9.027], [3.995, 11.3, 13.04], [3.995, 1.413, 15.047], [5.993, 2.826, 15.043], [5.993, 4.236, 13.039], [3.997, 5.652, 9.028], [3.994, 7.061, 11.033], [5.991, 8.474, 11.032], [5.993, 9.887, 9.029], [3.997, 5.652, 13.038], [3.992, 7.059, 15.045], [5.991, 8.477, 15.045], [5.996, 9.886, 13.036], [7.99, 0.0, 17.047], [7.99, 1.412, 19.044], [1.998, 2.825, 19.044], [1.998, 4.238, 17.047], [7.99, 0.0, 21.042], [7.99, 1.412, 23.039], [1.998, 2.825, 23.039], [1.998, 4.238, 21.042], [7.99, 0.0, 25.037], [7.99, 1.412, 27.035], [1.998, 2.825, 27.035], [1.998, 4.238, 25.037], [7.99, 0.0, 29.032], [7.99, 1.412, 31.03], [1.998, 2.825, 31.03], [1.998, 4.238, 29.032], [7.99, 5.65, 17.047], [7.99, 7.062, 19.044], [1.998, 8.475, 19.044], [1.998, 9.888, 17.047], [7.99, 5.65, 21.042], [7.99, 7.062, 23.039], [1.998, 8.475, 23.039], [1.998, 9.888, 21.042], [7.99, 5.65, 25.037], [7.99, 7.062, 27.035], [1.998, 8.475, 27.035], [1.998, 9.888, 25.037], [7.99, 5.65, 29.032], [7.99, 7.062, 31.03], [1.998, 8.475, 31.03], [1.998, 9.888, 29.032], [3.995, 0.0, 17.047], [3.995, 1.412, 19.044], [5.993, 2.825, 19.044], [5.993, 4.238, 17.047], [3.995, 0.0, 21.042], [3.995, 1.412, 23.039], [5.993, 2.825, 23.039], [5.993, 4.238, 21.042], [3.995, 0.0, 25.037], [3.995, 1.412, 27.035], [5.993, 2.825, 27.035], [5.993, 4.238, 25.037], [3.995, 0.0, 29.032], [3.995, 1.412, 31.03], [5.993, 2.825, 31.03], [5.993, 4.238, 29.032], [3.995, 5.65, 17.047], [3.995, 7.062, 19.044], [5.993, 8.475, 19.044], [5.993, 9.888, 17.047], [3.995, 5.65, 21.042], [3.995, 7.062, 23.039], [5.993, 8.475, 23.039], [5.993, 9.888, 21.042], [3.995, 5.65, 25.037], [3.995, 7.062, 27.035], [5.993, 8.475, 27.035], [5.993, 9.888, 25.037], [3.995, 5.65, 29.032], [3.995, 7.062, 31.03], [5.993, 8.475, 31.03], [5.993, 9.888, 29.032]]}, "superlattice_after_relaxing": {"cell_A": [[7.99, 0.0, 0.0], [0.0, 11.3, 0.0], [0.0, 0.0, 32.029]], "symbols": ["Al", "As", "Al", "As", "Al", "As", "Al", "As", "Al", "As", "Al", "As", "Al", "As", "Al", "As", "Al", "As", "Al", "As", "Ga", "As", "Al", "As", "Al", "As", "Al", "As", "Al", "As", "Ga", "As", "Al", "As", "Al", "As", "Al", "As", "Al", "As", "Al", "As", "Al", "As", "Al", "As", "Al", "As", "Al", "As", "Al", "As", "Ga", "As", "Al", "As", "Al", "As", "Al", "As", "Al", "As", "Ga", "As", "Ge", "Ge", "Ge", "Ge", "Ge", "Ge", "Ge", "Ge", "Ge", "Ge", "Ge", "Ge", "Ge", "Ge", "Ge", "Ge", "Ge", "Ge", "Ge", "Ge", "Ge", "Ge", "Ge", "Ge", "Ge", "Ge", "Ge", "Ge", "Ge", "Ge", "Ge", "Ge", "Ge", "Ge", "Ge", "Ge", "Ge", "Ge", "Ge", "Ge", "Ge", "Ge", "Ge", "Ge", "Ge", "Ge", "Ge", "Ge", "Ge", "Ge", "Ge", "Ge", "Ge", "Ge", "Ge", "Ge", "Ge", "Ge", "Ge", "Ge", "Ge", "Ge", "Ge", "Ge"], "positions_A": [[-0.0, -0.042, 1.011], [7.99, 1.327, 3.043], [1.997, 2.734, 3.023], [1.998, 4.18, 1.033], [0.001, -0.076, 5.04], [0.0, 1.335, 7.035], [1.997, 2.748, 7.019], [1.997, 4.159, 5.018], [7.99, 5.608, 1.012], [-0.0, 6.979, 3.044], [1.999, 8.386, 3.02], [1.997, 9.831, 1.031], [7.989, 5.571, 5.037], [0.004, 6.982, 7.035], [1.999, 8.401, 7.02], [1.995, 9.806, 5.017], [3.995, 11.257, 1.012], [3.995, 1.327, 3.04], [5.993, 2.734, 3.022], [5.992, 4.18, 1.032], [3.996, 11.22, 5.04], [3.995, 1.337, 7.038], [5.993, 2.747, 7.019], [5.993, 4.158, 5.017], [3.995, 5.608, 1.01], [3.995, 6.976, 3.042], [5.991, 8.384, 3.021], [5.993, 9.831, 1.032], [3.997, 5.571, 5.037], [3.992, 6.982, 7.035], [5.992, 8.399, 7.023], [5.996, 9.808, 5.016], [0.001, -0.078, 9.031], [7.99, 1.332, 11.034], [1.997, 2.745, 11.016], [1.999, 4.159, 9.018], [-0.0, -0.09, 13.029], [0.001, 1.357, 15.014], [1.996, 2.784, 15.035], [1.997, 4.156, 13.009], [7.989, 5.572, 9.034], [-0.0, 6.983, 11.037], [1.999, 8.395, 11.014], [1.997, 9.809, 9.018], [7.987, 5.563, 13.033], [-0.004, 7.012, 15.017], [1.999, 8.433, 15.038], [1.994, 9.799, 13.008], [3.995, 11.219, 9.031], [3.995, 1.333, 11.031], [5.993, 2.743, 11.016], [5.992, 4.157, 9.018], [3.998, 11.206, 13.032], [3.995, 1.36, 15.014], [5.994, 2.783, 15.036], [5.993, 4.152, 13.008], [3.997, 5.572, 9.034], [3.995, 6.982, 11.036], [5.991, 8.392, 11.018], [5.993, 9.81, 9.024], [3.998, 5.562, 13.032], [4.0, 7.011, 15.018], [5.992, 8.455, 15.066], [5.997, 9.799, 13.011], [7.995, 0.021, 17.084], [7.989, 1.511, 19.031], [1.998, 2.924, 19.042], [1.999, 4.263, 17.001], [7.99, 0.086, 21.027], [7.99, 1.497, 23.028], [1.998, 2.91, 23.043], [1.998, 4.32, 21.045], [7.99, 0.085, 25.028], [7.99, 1.498, 27.025], [1.997, 2.912, 27.045], [1.998, 4.322, 25.043], [7.99, 0.101, 29.028], [7.99, 1.437, 31.072], [1.997, 2.847, 30.986], [1.997, 4.338, 29.041], [7.99, 5.672, 17.082], [7.993, 7.158, 19.03], [1.998, 8.575, 19.046], [1.998, 9.909, 17.002], [7.991, 5.735, 21.026], [7.991, 7.146, 23.028], [1.997, 8.56, 23.044], [1.997, 9.972, 21.047], [7.99, 5.736, 25.028], [7.99, 7.148, 27.025], [1.997, 8.562, 27.045], [1.997, 9.972, 25.043], [7.99, 5.751, 29.028], [7.99, 7.086, 31.073], [1.997, 8.496, 30.986], [1.997, 9.987, 29.041], [3.991, 0.022, 17.081], [3.997, 1.511, 19.03], [5.993, 2.926, 19.044], [5.992, 4.262, 17.003], [3.995, 0.086, 21.026], [3.995, 1.497, 23.028], [5.993, 2.91, 23.044], [5.993, 4.322, 21.047], [3.995, 0.085, 25.028], [3.995, 1.498, 27.026], [5.993, 2.912, 27.045], [5.993, 4.322, 25.043], [3.995, 0.101, 29.03], [3.995, 1.438, 31.074], [5.993, 2.847, 30.986], [5.993, 4.338, 29.041], [3.996, 5.673, 17.084], [3.993, 7.159, 19.031], [5.993, 8.568, 19.046], [5.992, 9.917, 17.012], [3.995, 5.735, 21.027], [3.995, 7.146, 23.028], [5.993, 8.559, 23.042], [5.993, 9.972, 21.045], [3.995, 5.736, 25.028], [3.995, 7.148, 27.025], [5.993, 8.562, 27.044], [5.993, 9.972, 25.042], [3.995, 5.751, 29.028], [3.995, 7.087, 31.072], [5.993, 8.496, 30.986], [5.993, 9.988, 29.041]]}, "run_times": ["r²SCAN+rVV10 relaxation of a strained layer in VASP, 2 runs (4 to 32 atoms): 65 to 501 s each on 16 vCPUs (AMD EPYC, Intel Xeon).", "r²SCAN and HSE06 levels of a strained layer in VASP, 2 runs (4 to 32 atoms): 246 to 720 s each on 16 vCPUs (AMD EPYC, Intel Xeon).", "r²SCAN levels of a strained layer, without and with spin–orbit coupling, in VASP, 2 runs (4 to 32 atoms): 62 to 390 s each on 16 vCPUs (AMD EPYC, Intel Xeon).", "r²SCAN relaxation of the superlattice in VASP (128 atoms): 2,677 s on 60 vCPUs (AMD EPYC)."]}